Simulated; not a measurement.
{"formula": "CeFe4P12", "space_group": "Im-3", "property": "relaxed structure and ground state", "method": {"name": "rVV10", "program": "VASP 6.6.1", "in_general": "The crystal is relaxed with density functional theory in VASP, a plane-wave PAW code, using rVV10, a nonlocal van der Waals functional, with spin. DFT starts from a learned potential's guess (PET-MAD or PET-OMat) where that lies near the starting structure, and from the starting structure too where the guess goes far. A few collinear magnetic orders are tried wherever a moment survives, and the relaxation keeps the starting symmetry unless such an order lowers it. All this is at 0 K, for perfectly ordered crystals, without zero-point energy, spin–orbit coupling or a Hubbard U. VASP gives the energies, forces and stresses, and our own optimiser moves the atoms and the cell, with the stress corrected for the finite cutoff."}, "notes": ["Ce's 4f electrons are in the valence. Functionals often place such levels poorly, and we haven't tested rVV10 on them."], "structure": {"cell": {"a": 7.877}, "sites": [["Ce", "2a", 0, 0, 0], ["Fe", "8c", 0.25, 0.25, 0.25], ["P", "24g", 0, 0.1502, 0.3508]], "relaxed_in": "rVV10", "starting_structure": "a calculated one from the Materials Project", "before_relaxation": {"space_group": "Im-3", "cell": {"a": 7.751}, "sites": [["Ce", "2a", 0, 0, 0], ["Fe", "8c", 0.25, 0.25, 0.25], ["P", "24g", 0, 0.1509, 0.3515]]}}, "values": {"volume_Å3_per_atom": 14.37, "density_g_per_cm3": 5.0, "formation_energy_eV_per_atom": -0.583, "band_gap_eV": 0.42, "least_direct_gap_eV": 0.46, "magnetic_order": "none"}, "notes_on_the_results": {"notes": ["Relaxed CeFe₄P₁₂: space group Im-3, 17 atoms in the primitive cell, 14.37 Å³ per atom, 5.00 g/cm³", "Neighbours: Ce has 12 P at 3.01 Å and 8 Fe at 3.41 Å [distorted CeP₁₂ icosahedron]. Fe has 6 P at 2.26 Å and 2 Ce at 3.41 Å [FeP₆ octahedron, angles 83 to 97°]. P has 2 Fe at 2.26 Å, 2 P at 2.35 and 2.37 Å and 1 Ce at 3.01 Å. The shortest Fe–Fe distance is 3.94 Å.", "Formation energy: −0.583 eV per atom, from fcc Ce (space group Fm-3m), ferromagnetic bcc Fe (space group Im-3m) and black P (space group Cmce; measured enthalpies usually start from red P or else from white P, which lies higher).", "Magnetism: no moments. No lower state came from starting with parallel or opposed spins.", "Band gap (rVV10): 0.42 eV, indirect, from Γ to a point near k = (0.41, 0, 0.27). The least direct gap is 0.46 eV, at Γ. Here k is in the reciprocal axes of the conventional cell."]}, "run_times": {"this_calculation": ["VASP, rVV10 single point, 9 runs: from 2.9 min (17 atoms, 32 k-points, light settings) to 2.2 h (34 atoms, 54 k-points, spin-polarised, light settings) on 32 vCPUs, summing to 4.5 h.", "The learned potential PET-OMat, finite-difference Hessian to precondition DFT's relaxation (17 atoms): 14 s on 4 vCPUs (Intel Xeon).", "VASP, rVV10 relaxation (17 atoms, 4×4×4 k-mesh, 3 steps): 12 min on 32 vCPUs (AMD EPYC).", "VASP, rVV10 single point with band energies (17 atoms, 5×5×5 k-mesh, bands at 46 k-points): 5.7 min on 32 vCPUs (AMD EPYC).", "Together these used 154 vCPU-hours."]}}